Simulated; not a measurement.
{"series": "The residual resistivity of Al3Nb (D022) with vacancies on sites of Al", "what_changes": "their number", "about": "These values are gathered from the members' own records, and the series may have further members that aren't given here. A pair of members is compared in the methods that have both. The methods disagree on it if two put it in opposite orders, each by more than any stated margin, and it's otherwise too close to tell if one is within that margin. Signs are counted likewise. A percentage is null where the mean size is within the margin. Agreement between methods doesn't show that they're right.", "quantities": [{"quantity": "the residual resistivity, in µΩ·cm", "methods_and_checks": ["The Kubo–Greenwood formula on plane-wave DFT in VASP, with our own extrapolation from an added scattering rate η to none, in three random supercells of about 200 sites, with their atoms at rest after relaxations by a learned potential and then PBEsol. The cells' scatter leaves a value unsure by several per cent or more, in all the methods alike, so close members' order is unsure. We didn't calculate whether a crystal would hold so much disorder. We compared about 680 of our results with about 3 defects for each 100 sites, in PBEsol, with the dilute limit by another method and program, which they needn't match exactly. In hosts with ample carriers, about 530 defects with no spin gave a median of 0.99 times that limit, with four fifths between 0.78 and 1.22 times, and all between 0.3 and 2.5. Another 70 weak scatterers, whose limit is under 5 µΩ·cm, gave 0.8 to 2.3 times, and 34 that were run with spin 0.2 to 1.9. In semimetals and other hosts with few carriers, 46 gave 0.1 to 3.3 times. That leaves out the cases that we call unresolved and ten whose guests lay in another place, and no larger amount was compared. The functionals share these errors, so their spread is no bound on them. This method narrowly passed its lab check on crystals. r²SCAN (or PBEsol, for three with moments) was off by a factor of 1.32 on average, where our limit for passing is 1.35, against the measured residual resistivities of 21 crystals with 2 to 26% of vacancies or solutes. It gave 0.6 to 1.3 times the measured value, but 3.5 times for one nitride whose perfect crystal is unstable. It put in the right order all ten pairs that differ only in amount, and whose measured values differ by over 20%. None had interstitials or exchanged atoms, and none was of NiAl, TiN, Ru, Mo, Rh or Ir."], "members": [{"member": "3.1 for each 100 of all its sites, which is 4% of its Al sites", "note": "The perfect crystal should give zero, but gives 37 µΩ·cm in r²SCAN, 58 µΩ·cm in PBEsol and 57 µΩ·cm in LDA, as the fit can take low transitions between a crystal's own bands for scattering. So the method may not resolve this value, which could be much too high. The perfect crystal has few or slow carriers, which so few k-points sample poorly, so with few or weak defects the value may be off severalfold.", "r²SCAN": 162.0, "PBEsol": 153.0, "LDA": 153.0}, {"member": "6.2 for each 100 of all its sites, which is 8% of its Al sites", "note": "The perfect crystal should give zero, but gives 37 µΩ·cm in r²SCAN, 58 µΩ·cm in PBEsol and 57 µΩ·cm in LDA, as the fit can take low transitions between a crystal's own bands for scattering. So the method may not resolve this value, which could be much too high. The perfect crystal has few or slow carriers, which so few k-points sample poorly, so with few or weak defects the value may be off severalfold.", "r²SCAN": 161.0, "PBEsol": 155.0, "LDA": 155.0}, {"member": "12.0 for each 100 of all its sites, which is 16% of its Al sites", "note": "The perfect crystal should give zero, but gives 37 µΩ·cm in r²SCAN, 58 µΩ·cm in PBEsol and 57 µΩ·cm in LDA, as the fit can take low transitions between a crystal's own bands for scattering. But these cells' spectrum in PBEsol is flat on average up to 0.3 eV, and each method's value is within 10% of what its lowest 0.05 eV gives with no fit, so the fit probably doesn't err so here. The perfect crystal has few or slow carriers, which so few k-points sample poorly, so with few or weak defects the value may be off severalfold. In the relaxation up to 18% of a cell's atoms on sites moved by over 0.6 Å, so the lattice has partly rebuilt itself, and the name says only how it began. A cell changed its shape by 4%, which a film's surroundings might not allow. A relaxation stopped early, with forces of up to 0.09 eV/Å and pressures of up to 0.1 GPa.", "r²SCAN": 251.0, "PBEsol": 241.0, "LDA": 241.0}], "agreement": {"margin": 2.0, "all methods": {"on_each_member's_sign": {"agree": 3, "disagree": 0}, "on_each_pair's_order": {"agree": 2, "disagree": 0, "too_close_to_tell": 1}}, "PBEsol against r²SCAN": {"on_each_member's_sign": {"agree": 3, "disagree": 0}, "on_each_pair's_order": {"agree": 2, "disagree": 0, "too_close_to_tell": 1}, "mean_difference": -8.33, "mean_absolute_difference_as_percent_of_the_mean_size": 4.4, "mean_absolute_difference_in_changes_between_members_as_percent_of_their_mean_size": 4.4}, "LDA against r²SCAN": {"on_each_member's_sign": {"agree": 3, "disagree": 0}, "on_each_pair's_order": {"agree": 2, "disagree": 0, "too_close_to_tell": 1}, "mean_difference": -8.33, "mean_absolute_difference_as_percent_of_the_mean_size": 4.4, "mean_absolute_difference_in_changes_between_members_as_percent_of_their_mean_size": 4.4}}}]}